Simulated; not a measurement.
{"formula": "BaSr4Zn", "space_group": "P4/mmm", "property": "relaxed structure and formation energy", "method": {"name": "r²SCAN", "program": "dft", "known_error": "On alloys and other crystals with few anions or none in our tests, it missed measured formation enthalpies by 0.05 eV per atom and volumes by 1.5% on average. Its competing phases and elements may have used any of our builds. Put on one zero, their energies agreed within 0.13 meV per atom in nine of ten, but about one magnetic run in fifty ended in another state."}, "notes": ["A learned potential took the relaxation's first steps, and DFT finished it. No distortion of lower symmetry was looked for, except any that an order of spins or orbitals brings, so the crystal may be unstable against one.", "The hull is built from a list of measured and predicted phases of these elements, in the same method. Most of those were relaxed by a learned potential and then loosely by DFT, which in a few left the potential's cell as it was.", "The states at the Fermi level are averaged over about 0.1 eV.", "A label such as Sr1 counts that element's sites, in the structure's order.", "The formation energy is relative to bcc Ba, fcc Sr (ferromagnetic in r²SCAN, unlike the real metal; the moments lower that metal by about 8 meV per Sr atom) and hcp Zn.", "Our list of phases has no other structure of this formula, so none was compared.", "r²SCAN can give a metal moments that are too large, or that the real one lacks, and can choose the wrong order."], "caution": "Some of these results are doubtful; see the notes after them.", "structure": {"cell": {"a": 4.09, "c": 17.251}, "sites": [["Ba", "1a", 0, 0, 0], ["Sr", "2g", 0, 0, 0.3933], ["Sr", "2h", 0.5, 0.5, 0.2001], ["Zn", "1d", 0.5, 0.5, 0.5]], "relaxed_in": "r²SCAN", "before_relaxation": {"source": "a calculated one from the Alexandria database", "space_group": "P4/mmm", "cell": {"a": 4.102, "c": 16.902}, "sites": [["Ba", "1a", 0, 0, 0], ["Sr", "2g", 0, 0, 0.3901], ["Sr", "2h", 0.5, 0.5, 0.1997], ["Zn", "1d", 0.5, 0.5, 0.5]]}}, "values": {"formation_energy_eV_per_atom": -0.05, "energy_above_hull_meV_per_atom": 23, "cohesive_energy_eV_per_atom": 1.83, "band_gap_eV": 0.0, "states_at_fermi_level_per_eV_per_atom": 0.67, "unenhanced_sommerfeld_coefficient_mJ_per_K2_per_mol_of_atoms": 1.58, "density_g_per_cm3": 3.18, "volume_Å3_per_atom": 48.1, "magnetic_order": "ferromagnetic", "kind_of_order_is_decided_in_this_method": false, "net_moment_μB_per_formula_unit": 0.09, "dimensions_of_bonding": 3, "is_polar": false, "nearest_neighbours_Å": {"Sr–Zn": 3.43, "Sr–Sr": 3.68, "Ba–Ba": 4.09}, "neighbours": {"Ba": "4 Ba at 4.09 Å and 8 Sr at 4.50 Å [cuboctahedron]", "Sr1": "4 Zn at 3.43 Å and 9 Sr (1 at 3.68, 4 at 4.09 and 4 at 4.41 Å)", "Sr2": "8 Sr (4 at 4.09 and 4 at 4.41 Å) and 4 Ba at 4.50 Å", "Zn": "8 Sr at 3.43 Å [cube]"}, "lowest_mixture_of_other_formulas": [{"formula": "BaSr17", "space_group": "C2/m", "share_of_atoms": 0.6, "formation_energy_eV_per_atom": -0.006, "structure_is_by_analogy": true}, {"formula": "Ba2Zn", "space_group": "I4/mmm", "share_of_atoms": 0.2, "formation_energy_eV_per_atom": -0.149, "structure_is_from": "the Materials Project"}, {"formula": "SrZn", "space_group": "Pnma", "share_of_atoms": 0.2, "formation_energy_eV_per_atom": -0.201, "structure_is_from": "the Materials Project"}], "energy_above_that_mixture_meV_per_atom": 23}, "notes_on_the_results": {"notes": ["The relaxed crystal is itself among the listed phases, one from Alexandria.", "The magnetic order is undecided, since no order with opposed spins was tried."]}, "run_times": {"relaxation_and_ground_state": ["The learned potential PET-MAD, first guess at the structure, which DFT may not use (6 atoms): 13 s on 4 vCPUs (AMD EPYC).", "r²SCAN single point, 4 runs (6 atoms): from 10 s (128 k-points, light settings) to 37 s (128 k-points, spin-polarised, light settings) on 4 vCPUs (AMD EPYC), summing to 91 s.", "r²SCAN relaxation, 3 runs (6 atoms): from 13 s (288 k-points, 5 steps) to 24 s (243 k-points, spin-polarised, 6 steps) on 16 vCPUs (AMD EPYC), summing to 58 s.", "r²SCAN single point with band energies (6 atoms, 288 k-points, bands at 103 k-points, spin-polarised): 34 s on 16 vCPUs (AMD EPYC).", "Together these used 31 vCPU-minutes."]}}